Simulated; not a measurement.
{"formula": "MnAu3Al2", "space_group": "Cmmm", "property": "orbital make-up of the electronic states", "method": {"name": "r²SCAN, with Löwdin's projections of the states", "program": "our DFT code", "known_error": "In our tests on 61 crystals, our DFT code and VASP agreed within 0.05 eV on a centre and 1 point on a share nine times in ten, but another choice of orbitals often changes a share by 10 to 60% of itself, and typically moves a centre by 0.1 eV, or by 0.3 for an early metal's d and 0.7 for a metal's p."}, "notes": ["Our DFT code projects the states on free atoms' orbitals, made orthogonal by Löwdin's method, and our own script averages over energy, so counts and shares are approximate.", "A shell's centre is the mean energy of the middle 80% of its filled states, over all its element's atoms, and its marks are the means around their 10% and 90% points. Its count includes its share of the bonds, so a formally empty shell has one too.", "Energies are from the Fermi level, and states are counted down to −12 eV, or −17 for Al 3p. A shell may have gaps between its marks, so its centre is a mean and needn't be a level. Weight in a distant band can pull a mark far out, and the centre too.", "Densities of states are of both spins, and are converged to about 5%, except beside narrow peaks and in dips. Those at the Fermi level are averaged over about 0.1 eV, so beside a steep edge they take in its tail.", "The rest of the states lies in shells that aren't named, such as most elements' outer s, or in no orbital, as between the atoms. Most metals' empty p shells aren't projected on, so their neighbours' counts and shares take in part of that weight.", "These states are calculated without spin–orbit coupling, which would split Au 5d.", "The remaining notes are on the crystal's structure and ground state.", "r²SCAN can give a metal moments that are too large, or that the real one lacks, and can choose the wrong order."], "structure": {"cell": {"a": 4.345, "b": 13.069, "c": 6.821}, "sites": [["Mn", "4i", 0, 0.172, 0], ["Au", "4k", 0, 0, 0.2381], ["Au", "8n", 0, 0.3341, 0.2673], ["Al", "2b", 0.5, 0, 0], ["Al", "2c", 0.5, 0, 0.5], ["Al", "4j", 0, 0.161, 0.5]], "relaxed_in": "r²SCAN", "starting_structure": "a calculated one from the Alexandria database"}, "values": {"filled_shells": {"Mn 3d": {"electrons_per_atom": 5.6, "centre_eV": -3.36, "lower_mark_eV": -5.6, "upper_mark_eV": -1.6}, "Au 5d": {"electrons_per_atom": 9.6, "centre_eV": -5.75, "lower_mark_eV": -7.2, "upper_mark_eV": -3.8}, "Al 3p": {"electrons_per_atom": 2.5, "centre_eV": -4.83, "lower_mark_eV": -8.9, "upper_mark_eV": -0.9}}, "states_at_the_fermi_level_per_eV_per_atom": 0.29, "mean_states_per_eV_per_atom_in_ranges_from_the_fermi_level": {"−1.5 to 0 eV": 0.32, "−0.3 to 0 eV": 0.28, "0 to 0.3 eV": 0.29, "0 to 1.5 eV": 0.39}, "shares_at_the_fermi_level_percent": {"Al 3p": 28, "Mn 3d": 21, "Au 5d": 12, "the rest": 39}, "states_at_the_fermi_level_per_eV_per_atom_of_its_element": {"Mn 3d": 0.36, "Au 5d": 0.07, "Al 3p": 0.25}}, "ground_state": {"method": "r²SCAN", "program": "our DFT code", "energy_above_hull_meV_per_atom": 68, "magnetic_order": "antiferromagnetic"}, "notes_on_the_results": {"notes": ["Within 1.5 eV of the Fermi level the density of states, per eV and atom and averaged over about 0.1 eV, is highest (0.62) at +1.40 eV. Within 1.5 eV of the Fermi level it is lowest (0.26) at +0.40 eV."]}, "run_times": {"this_property": ["Our DFT code, r²SCAN single point with density of states (24 atoms, 120 k-points, 750-point k-mesh for the density of states, spin-polarised): 59 s on 16 vCPUs (AMD EPYC)."]}}